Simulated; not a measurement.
{"film": "amorphous InGaZnO₄ of low density (5.24 g/cm³)", "defect": "one added H", "method": "Plane-wave PAW DFT in VASP 6.6.1, with the potentials In_d, Ga_d_GW, Zn, O and H, at 450 eV, in a periodic amorphous cell of about 72 metal atoms, made self-consistent at the one k-point (¼, ¼, ¼). Each run begins with a rough one in PBEsol, which in a charged cell gives a BRMIX warning, as it starts from neutral atoms. Every run is a single point at a structure that r²SCAN relaxed in our DFT code, in a cell that a learned potential had quenched. A defect's structure is a minimum from a search about one site. It needn't be the lowest there, nor its charge the stable one. The cell has one defect for about 100 O, and a uniform background cancels any charge. Its O are matched to the perfect film's by the least movement, which also names any vacant site, and a distance from the defect is from the nearest of that site and its H. The O K edge is the absorption of X-rays by one O's 1s electron, in the dipole approximation, as the mean of three polarisations. The cell is made self-consistent, without spin, with a whole 1s electron or half of one taken from that O and from the cell, in the meta-GGA r²SCAN or LAK. With that density held, the empty levels are found at four special k-points. A line's energy is its level, plus the cost in total energy of the whole hole in the same functional, plus one constant for each method, which puts crystalline ZnO's highest peak at 537.6 eV, the median of seven published spectra, which span 1.1 eV. Lines are Gaussians, 1 eV wide at half height, and there are no vibrations or excitations of a second electron. Everything is for 528 to 548 eV. The edge is where the cross-section first reaches 0.25 Mb, the mean energy is weighted by it, and a peak is a maximum that stands out by 3% of the highest. An initial-state shift is the depth of r²SCAN's 1s level with no hole, less the mean in the perfect cell. For that, the levels of the half of the atoms that lie furthest from the defect are aligned with the perfect cell's. The O is the hydroxyl's, or at a vacancy the one within 4 Å whose level the vacancy changes most, up or down. It's compared with the O at the same site of the perfect film. A film's spectrum would be the mean over all its O. The initial-state shifts aren't corrected for the charged defect's periodic images or background. In, Ga and Zn count as bonded to O within 2.65, 2.35 and 2.5 Å, and to H within 2.45, 2.2 and 2.25, and H to O within 1.3.", "film's_making": "The film is modelled by 8 cubic, periodic and stoichiometric cells of 168 atoms, with no surface and no hydrogen of their own. A learned potential cooled each from a melt, at 10 K/ps from 1,900 to 700 K, in a swollen box that it then released, which left it less dense, with wider voids. r²SCAN relaxed the cells to zero pressure, though a cube keeps a shear stress of about 1 GPa, and aged them: it put a vacancy (neutral, and +2) or a proton at each O, or a hydride beside each metal atom, relaxed, undid that and relaxed again, and kept any form that was over 0.04 eV lower with no O–O or metal–metal bond. A wider search can still find lower ones. A sputtered or ALD film isn't made so, and its structure may differ.", "known_errors": "At three sites in r²SCAN with a whole hole, a 3×3×3 mesh in place of the four k-points changed the cross-section by 1% on average, and moved the edge and peaks by at most 0.1 eV, though a faint peak can come or go. No larger cell was tried, and no second code has repeated a spectrum.", "lab_check": "Six measured peaks of crystalline β-Ga₂O₃, In₂O₃ and Mg(OH)₂ were compared with our nearest ones. On the scale that we had fixed beforehand, from the highest peaks of ZnO and MgO, r²SCAN's with a whole hole were 1.0 eV off on average, or 30% of the peaks' spacing, which misses our bar of 15%. That matched different peaks of MgO, so after seeing the spectra we set the scale here on ZnO alone. On it the miss is 0.5 eV (15%) with a whole hole in either functional, which is no fresh test. Half a hole does as well on the oxides, but gives no separate first peak in the hydroxide. The heights weren't checked, and we found no measured spectrum of a film like these or of a defect.", "series": "O K edges: added H atoms in amorphous InGaZnO₄ of low density (5.24 g/cm³)", "cell": {"name": "cell 8, site 117, from a later search", "atoms_with_no_defect": "In24 Ga24 Zn24 O96", "side_Å": 13.34, "film's_density_g/cm³": 5.24}, "charge": "+1", "hydrogen_is": "a hydroxyl", "atoms_within_4_Å_of_the_defect_or_described_below,_by_their_numbers_in_this_cell,_xyz_in_Å": "H 168: 0.00 0.00 0.00; O 135: -0.59 -0.06 -0.76; O 130: 1.68 0.24 1.58; Zn 62: 0.27 -0.40 -2.43; Zn 65: -2.20 -1.17 -0.66; O 157: -1.07 -0.40 2.52; O 133: -1.50 -2.60 0.67; Ga 24: -0.82 -2.20 2.33; Zn 58: -2.74 0.32 2.00; In 21: 0.50 0.68 3.31; Ga 31: 2.74 1.78 1.72; O 117: 1.63 0.50 -3.31; O 107: -2.96 1.97 1.13; O 77: -0.55 -2.01 -3.09; O 149: -3.85 -0.61 0.47; O 79: 0.89 -2.54 2.88; Zn 61: 3.08 -0.89 2.30; O 154: -2.94 -1.00 -2.45", "about_this_form": ["The film doesn't go back once this defect is undone, so its changes include a lasting rearrangement."], "O": "atom 135", "is": "a hydroxyl's O", "neighbours_(and_how_many_O_each_metal_has)": "Zn at 1.91 Å (3 O), Zn at 1.95 Å (4 O); H at 0.968 Å", "from_the_defect_Å": 0.97, "in_the_perfect_film": "Zn at 1.87 Å (3 O), Zn at 1.92 Å (4 O), Zn at 1.92 Å (4 O)", "moved_from_there_Å": 0.58, "initial-state_shift_in_r²SCAN_eV": 0.01, "of_which_the_change_from_the_perfect_film_eV": 0.68, "absorption_in_the_perfect_film": {"cross-section_in_Mb_at_every_0.5_eV_from_528_eV": {"r²SCAN, whole hole": "0.00 0.00 0.00 0.00 0.03 0.09 0.19 0.35 0.61 0.79 0.80 0.83 0.92 0.91 0.76 0.63 0.58 0.56 0.59 0.62 0.60 0.59 0.62 0.61 0.57 0.50 0.45 0.44 0.41 0.39 0.37 0.34 0.36 0.38 0.38 0.39 0.38 0.37 0.36 0.35 0.35", "r²SCAN, half a hole": "0.00 0.00 0.00 0.02 0.06 0.12 0.21 0.36 0.53 0.63 0.72 0.87 1.06 1.03 0.88 0.79 0.74 0.70 0.73 0.75 0.73 0.75 0.76 0.75 0.69 0.64 0.61 0.55 0.51 0.46 0.41 0.42 0.45 0.46 0.45 0.44 0.42 0.41 0.39 0.38 0.38", "LAK, whole hole": "0.00 0.00 0.00 0.01 0.04 0.11 0.23 0.45 0.70 0.76 0.73 0.78 0.87 0.84 0.73 0.64 0.58 0.55 0.56 0.58 0.57 0.59 0.63 0.60 0.54 0.46 0.41 0.39 0.39 0.38 0.35 0.34 0.36 0.37 0.37 0.37 0.36 0.35 0.34 0.34 0.35"}, "peaks_in_eV_(and_Mb)": {"r²SCAN, whole hole": "534.2 (0.94), 537.5 (0.63), 539.1 (0.63), 545.6 (0.39)", "r²SCAN, half a hole": "534.2 (1.08), 539.0 (0.76), 544.2 (0.46)", "LAK, whole hole": "532.4 (0.76), 534.1 (0.88), 539.0 (0.63), 544.6 (0.37)"}, "edge_eV": {"r²SCAN, whole hole": 531.22, "r²SCAN, half a hole": 531.15, "LAK, whole hole": 531.06}, "mean_energy_eV": {"r²SCAN, whole hole": 538.28, "r²SCAN, half a hole": 538.47, "LAK, whole hole": 538.17}}, "absorption_with_the_defect": {"cross-section_in_Mb_at_every_0.5_eV_from_528_eV": {"r²SCAN, whole hole": "0.00 0.00 0.00 0.00 0.00 0.00 0.00 0.00 0.02 0.06 0.16 0.31 0.47 0.58 0.70 1.04 1.64 1.77 1.42 1.07 0.78 0.52 0.47 0.51 0.55 0.63 0.65 0.59 0.50 0.44 0.42 0.41 0.44 0.45 0.42 0.41 0.42 0.39 0.36 0.38 0.37", "r²SCAN, half a hole": "0.00 0.00 0.00 0.00 0.00 0.00 0.00 0.01 0.03 0.06 0.12 0.20 0.29 0.35 0.39 0.59 0.96 1.10 1.07 1.20 1.27 1.00 0.86 0.84 0.85 0.89 0.88 0.78 0.69 0.64 0.59 0.56 0.54 0.50 0.49 0.52 0.50 0.46 0.45 0.43 0.39", "LAK, whole hole": "0.00 0.00 0.00 0.00 0.00 0.00 0.00 0.01 0.04 0.10 0.22 0.39 0.53 0.63 0.80 1.21 1.66 1.61 1.25 0.94 0.68 0.45 0.41 0.45 0.52 0.61 0.64 0.57 0.47 0.44 0.42 0.42 0.44 0.43 0.40 0.40 0.41 0.37 0.35 0.36 0.35"}, "peaks_in_eV_(and_Mb)": {"r²SCAN, whole hole": "536.3 (1.81), 540.9 (0.65)", "r²SCAN, half a hole": "537.8 (1.29), 540.7 (0.90)", "LAK, whole hole": "536.2 (1.70), 540.8 (0.65)"}, "edge_eV": {"r²SCAN, whole hole": 533.33, "r²SCAN, half a hole": 533.75, "LAK, whole hole": 533.08}, "mean_energy_eV": {"r²SCAN, whole hole": 539.28, "r²SCAN, half a hole": 540.12, "LAK, whole hole": 539.13}}, "change_from_the_perfect_film_eV": {"edge": {"r²SCAN, whole hole": 2.11, "r²SCAN, half a hole": 2.6, "LAK, whole hole": 2.03}, "mean energy": {"r²SCAN, whole hole": 1.0, "r²SCAN, half a hole": 1.65, "LAK, whole hole": 0.96}}, "run_times": ["r²SCAN ground state, with core levels and field gradients, in VASP, 2 runs (168 to 169 atoms): 552 to 573 s each on 16 vCPUs (AMD EPYC).", "r²SCAN single point with a core hole, and its absorption at that density, in VASP, 2 runs (168 to 169 atoms): 2,311 to 2,459 s each on 16 vCPUs (AMD EPYC).", "r²SCAN single point with half a core hole, and its absorption at that density, in VASP, 2 runs (168 to 169 atoms): 2,315 to 2,524 s each on 16 vCPUs (AMD EPYC).", "LAK single point with a core hole, and its absorption at that density, in VASP, 2 runs (168 to 169 atoms): 2,067 to 2,311 s each on 16 vCPUs (AMD EPYC).", "LAK ground state, with core levels and field gradients, in VASP, 2 runs (168 to 169 atoms): 772 to 858 s each on 16 vCPUs (AMD EPYC, Intel Xeon)."]}